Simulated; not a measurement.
{"material": "amorphous In₇₁Ga₁₆Mg₁₃ oxide", "nominal_atomic_percent": {"Ga": 6.57, "In": 29.16, "Mg": 5.34, "O": 58.93}, "how_its_cells_were_made": "The learned potential PET-MAD-S 1.6 cooled 6 melts of about 101 atoms (starting temperature 3000 to 4000 K) at 69 to 230 K/ps, with its pressure corrected to DFT's, to 45% of their starting temperature, and then to 300 K in a few ps. VASP, in r²SCAN+rVV10 without spin, then relaxed each glass's atoms and volume at 0 K. Springs kept the hot anions from pairing. So fast a quench leaves more disorder than a real glass has, and the composition may really crystallise or unmix.", "cell": "Number 6 of 6. One cell's values scatter about the glass's.", "atoms_in_the_cell": {"Ga": 7, "In": 29, "Mg": 5, "O": 59}, "structure": {"method": "A learned potential's quench, last relaxed in r²SCAN+rVV10 by our DFT code.", "cubic_cell_side_angstrom": 10.927, "positions_angstrom": {"Ga": [[10.41, 7.61, 1.61], [8.25, 8.71, 7.33], [7.47, 0.64, 0.55], [6.17, 2.92, 1.77], [7.85, 8.99, 2.52], [5.82, 3.44, 6.29], [4.82, 5.66, 1.37]], "In": [[2.15, 1.62, 7.06], [6.37, 2.02, 9.13], [7.55, 6.38, 5.73], [3.19, 5.36, 6.27], [4.04, 4.19, 9.34], [9.58, 0.87, 7.39], [9.07, 3.22, 1.15], [4.88, 10.67, 2.62], [4.12, 0.03, 9.43], [2.81, 7.29, 9.46], [9.01, 3.9, 7.55], [10.16, 0.35, 2.36], [0.39, 3.48, 4.19], [2.03, 9.73, 1.13], [5.06, 7.81, 3.87], [10.14, 9.46, 4.92], [7.98, 6.12, 10.76], [5.88, 9.03, 10.91], [8.29, 2.88, 4.52], [3.03, 2.35, 1.02], [0.31, 1.45, 10.21], [0.87, 4.89, 0.89], [0.99, 4.08, 8.81], [6.05, 0.05, 6.11], [10.35, 6.72, 8.9], [0.79, 9.68, 8.52], [10.8, 6.3, 5.47], [2.32, 0.47, 4.1], [2.35, 8.81, 5.96]], "Mg": [[8.09, 5.68, 2.8], [2.18, 6.84, 3.52], [9.47, 9.37, 10.5], [3.43, 3.41, 3.72], [5.53, 7.32, 8.45]], "O": [[2.95, 9.59, 3.04], [7.16, 2.74, 0.17], [0.81, 8.02, 4.68], [8.67, 10.23, 3.61], [2.3, 3.72, 10.54], [2.15, 0.42, 8.85], [9.28, 1.15, 0.67], [8.01, 10.42, 6.73], [4.16, 5.93, 10.6], [5.71, 3.75, 8.11], [6.46, 0.07, 10.02], [8.64, 5.44, 8.92], [0.32, 2.22, 8.13], [9.21, 7.71, 5.93], [8.96, 7.55, 2.73], [1.11, 5.94, 9.81], [10.75, 5.24, 7.33], [2.91, 10.78, 6.02], [1.45, 0.89, 0.96], [1.75, 3.68, 2.46], [10.65, 3.43, 10.6], [8.29, 2.16, 8.39], [3.97, 6.12, 8.03], [1.61, 8.78, 10.28], [4.12, 10.27, 0.59], [9.46, 5.21, 1.31], [5.07, 0.89, 7.72], [6.64, 5.73, 1.31], [6.01, 8.81, 2.18], [2.72, 3.67, 7.64], [7.48, 4.38, 6.11], [9.68, 7.43, 10.84], [1.63, 5.26, 4.84], [3.52, 7.29, 5.23], [7.96, 9.72, 0.79], [7.48, 3.68, 2.82], [4.42, 2.14, 10.24], [3.9, 6.6, 2.61], [6.42, 1.06, 2.05], [10.19, 10.85, 9.38], [1.02, 6.7, 1.94], [9.57, 8.58, 8.55], [4.41, 8.81, 9.18], [6.83, 7.6, 9.86], [9.61, 4.98, 4.37], [6.7, 6.6, 3.97], [0.38, 10.91, 3.97], [9.74, 2.54, 5.95], [2.0, 2.38, 5.05], [10.79, 9.46, 1.37], [6.54, 1.97, 5.4], [1.55, 7.9, 7.66], [4.51, 4.14, 5.23], [6.7, 7.78, 6.99], [3.71, 1.52, 2.93], [0.04, 10.39, 6.64], [4.57, 3.8, 1.88], [9.9, 2.4, 3.04], [5.38, 9.85, 4.56]]}}, "density": {"method": "The volume that VASP's r²SCAN+rVV10 gave after the learned potential's quench.", "known_error": "It was 4% from the measured density (root mean square) in 45 oxide glasses and dense films.", "g_per_cm3": 6.22}, "thermal_conductivity": {"method": "Calculated by the harmonic theory of Allen and Feldman, in r²SCAN+rVV10 without spin, by our plane-wave PAW DFT code. That relaxed the cell's atoms again at its volume, to 0.003 eV/Å, and found its force constants by perturbation theory, at 500 eV and Γ. They were interpolated to 4×4×4 wavevectors, with the long-ranged forces of the Born charges. A mode's diffusivity sums its couplings to the others by the heat flux, and we gave that sum's delta function a Gaussian's standard deviation of 1 meV, which is four spacings of the lower half of the modes. The modes have Bose–Einstein statistics, and the structure is frozen at every temperature. Anharmonicity, the long free paths of sound waves, any electrons' heat and a film's interfaces are left out.", "known_error": "It usually reads low, and it failed its check on films. For about 55 bulk oxide glasses at room temperature, it gave a median 0.8 of the measured value, and 0.65 to 1.1 for eight in ten. About a quarter of those were measured as diffusivities, which we multiplied by our own heat capacities. For 19 oxide and nitride films the median was 0.8 too, but that range was 0.5 to 1.6, and it predicted the changes between one laboratory's films no better than assuming none. In–Zn and In–Ga–Zn oxides read 0.45 to 0.75, and no oxide of Hf or Zr could be checked. Other temperatures are nearly unchecked, and the cold values can be much lower still, as Si₃N₄'s was at 100 K.", "at_300_k_w_per_m_k": 0.76, "along_x_y_and_z_at_300_k_w_per_m_k": [0.74, 0.814, 0.725], "by_temperature_w_per_m_k": {"100 K": 0.432, "150 K": 0.565, "200 K": 0.655, "250 K": 0.717, "300 K": 0.76, "400 K": 0.81, "500 K": 0.838, "600 K": 0.854}}, "dielectric_response": {"method": "Perturbation theory in r²SCAN+rVV10 by our DFT code, on a shifted 2×2×2 mesh, with the ions' part from the harmonic modes at Γ. One soft mode can dominate that part in a cell.", "known_error": "These weren't themselves checked against measurements. In 356 oxide cells both constants were a median 2% above those of a method in VASP, whose static constant erred by about 25% against measured oxides. That one was 1.6 to 1.8 times too high for five of nine films with much La or Zr, and only 0.4 to 0.6 of the four highest measured constants, those of Nb₂O₅, SrTa₂O₆, LaLuO₃ and a bismuth borate.", "electronic_dielectric_constant": 4.18, "static_dielectric_constant": 15.0, "mean_born_charges_e": {"Ga": 2.85, "In": 3.19, "Mg": 2.15, "O": -2.09}}, "notes_on_the_results": {"remarks": ["4 of the 6 melts showed Bragg peaks at first, and ended amorphous only when cooled again, faster."]}, "run_times": ["r²SCAN+rVV10 relaxation, perturbation theory with a field and Allen–Feldman sums in our DFT code (100 atoms): 615 s on 16 vCPUs (AMD EPYC)."]}